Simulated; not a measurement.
{"formula": "Ni(SCN)2", "space_group": "C2/m", "property": "infrared spectrum", "method": {"name": "r²SCAN+rVV10, from the harmonic vibrations at Γ and the Born charges, with those charges from Berry phases, and with the electronic permittivity in HSE06", "program": "dft", "known_error": "In our tests of r²SCAN on 200 measured infrared and Raman lines of 41 crystals, half of the frequencies were within 1.6% and nine in ten within 7%, soft ones worst, but no intensity was compared with a measurement; none of those tests was on a magnet."}, "notes": ["By symmetry, the optical modes are 6Ag + 3Bg, seen in Raman spectra alone; and 3Au + 6Bu, seen in infrared spectra alone.", "Only a few kinds of bond are examined in naming a mode's motion, so it may also stretch others.", "The lines are at their harmonic, transverse frequencies. Stability away from Γ wasn't calculated. Intensities are areas, averaged over directions and for a mole of the formula as it's written. A relative one has the largest as 100, and is null where symmetry forbids the line. Brackets give the direction of the field that is absorbed. Only the main shares of the kinetic energy are given.", "The remaining notes are on the crystal's structure and ground state.", "Without a U, the gap in r²SCAN+rVV10 of a compound with moments on an open d shell can be several times too narrow.", "r²SCAN+rVV10 can choose the wrong magnetic order, or give one to a crystal that really has none."], "caution": "Some of these results are doubtful; see the notes after them.", "values": {"infrared_active_lines": 9, "strongest_line_cm-1": 2186, "its_intensity_km_per_mol": 1467, "total_intensity_km_per_mol": 1779, "highest_polar_longitudinal_frequency_cm-1": 2214, "lines": [{"frequency_cm-1": 153, "symmetry": "Bg", "relative_intensity": null, "raman_active": true, "kinetic_energy": "S 89%", "motion": "shifts SCN groups"}, {"frequency_cm-1": 167, "symmetry": "Au (∥ b)", "relative_intensity": 7, "raman_active": false, "kinetic_energy": "Ni 66%, S 23%"}, {"frequency_cm-1": 179, "symmetry": "Ag", "relative_intensity": null, "raman_active": true, "kinetic_energy": "S 47%, N 36%, C 17%", "motion": "shifts SCN groups"}, {"frequency_cm-1": 190, "symmetry": "Bu (⊥ b)", "relative_intensity": 6, "raman_active": false, "kinetic_energy": "Ni 62%, S 32%"}, {"frequency_cm-1": 197, "symmetry": "Ag", "relative_intensity": null, "raman_active": true, "kinetic_energy": "S 91%", "motion": "turns SCN groups"}, {"frequency_cm-1": 200, "symmetry": "Bg", "relative_intensity": null, "raman_active": true, "kinetic_energy": "N 74%, C 20%", "motion": "turns SCN groups"}, {"frequency_cm-1": 223, "symmetry": "Au (∥ b)", "relative_intensity": 0, "raman_active": false, "kinetic_energy": "N 52%, S 37%", "motion": "turns SCN groups"}, {"frequency_cm-1": 243, "symmetry": "Bu (⊥ b)", "relative_intensity": 1, "raman_active": false, "kinetic_energy": "N 56%, S 29%", "motion": "turns SCN groups"}, {"frequency_cm-1": 267, "symmetry": "Ag", "relative_intensity": null, "raman_active": true, "kinetic_energy": "N 56%, C 26%, S 18%", "motion": "shifts SCN groups"}, {"frequency_cm-1": 324, "symmetry": "Bu (⊥ b)", "relative_intensity": 2, "raman_active": false, "kinetic_energy": "Ni 60%, S 23%"}, {"frequency_cm-1": 455, "symmetry": "Au (∥ b)", "relative_intensity": 1, "raman_active": false, "kinetic_energy": "C 67%, N 29%", "motion": "bends SCN groups"}, {"frequency_cm-1": 459, "symmetry": "Bu (⊥ b)", "relative_intensity": 1, "raman_active": false, "kinetic_energy": "C 63%, N 27%", "motion": "bends SCN groups"}, {"frequency_cm-1": 463, "symmetry": "Bg", "relative_intensity": null, "raman_active": true, "kinetic_energy": "C 70%, N 25%", "motion": "bends SCN groups"}, {"frequency_cm-1": 464, "symmetry": "Ag", "relative_intensity": null, "raman_active": true, "kinetic_energy": "C 73%, N 21%", "motion": "bends SCN groups"}, {"frequency_cm-1": 807, "symmetry": "Bu (⊥ b)", "relative_intensity": 3, "raman_active": false, "kinetic_energy": "N 39%, S 36%, C 23%", "motion": "stretches C–S"}, {"frequency_cm-1": 813, "symmetry": "Ag", "relative_intensity": null, "raman_active": true, "kinetic_energy": "N 40%, S 37%, C 23%", "motion": "stretches C–S"}, {"frequency_cm-1": 2186, "symmetry": "Bu (⊥ b)", "relative_intensity": 100, "raman_active": false, "kinetic_energy": "C 59%, N 41%", "motion": "stretches C–N"}, {"frequency_cm-1": 2189, "symmetry": "Ag", "relative_intensity": null, "raman_active": true, "kinetic_energy": "C 59%, N 41%", "motion": "stretches C–N"}]}, "structure": {"cell": {"a": 10.399, "b": 3.607, "c": 6.087, "beta": 106.73}, "sites": [["Ni", "2a", 0, 0, 0], ["C", "4i", 0.2347, 0, 0.7869], ["N", "4i", 0.1327, 0, 0.8304], ["S", "4i", 0.3812, 0, 0.7349]], "relaxed_in": "r²SCAN+rVV10", "starting_structure": "a measured one from the Crystallography Open Database"}, "ground_state": {"method": "r²SCAN+rVV10", "program": "dft", "energy_above_hull_meV_per_atom": 313, "magnetic_order": "antiferromagnetic"}, "notes_on_the_results": {"notes": ["Those differ slightly, which adds to the error of any difference between the runs, and can by itself fail a check.", "The field's k-mesh was a little too coarse. So HSE06's response is corrected by half of the change that PBEsol+U shows from that mesh to a converged one, since HSE06's electronic permittivity changed by about that share in our tests. Uncorrected, the mean electronic permittivity is 4.12. In our tests HSE06's electronic permittivity was 5% below the measured one in MnO, and 7 to 25% below PBEsol+U's in four oxides.", "The Born charges, as means over directions and each element's atoms, are 1.53 for Ni, 0.81 for C, −0.92 for N and −0.67 for S. A line's dipole needn't follow from the mean Born charges, since their principal values run from 0.52 to 2.13 for Ni, from 0.00 to 2.39 for C, from −1.90 to −0.37 for N and from −1.26 to −0.15 for S."]}, "run_times": {"this_property": ["r²SCAN+rVV10 finite-difference Γ-point phonons with their ground state (14 atoms, 80 k-points, spin-polarised): 2.1 min on 16 vCPUs (Intel Xeon).", "r²SCAN+rVV10 single point with Berry-phase polarisation, 15 runs (14 atoms, 8×8×8 k-mesh, spin-polarised): 20 s to 1.7 min each on 16 vCPUs (Intel Xeon), summing to 17 min.", "HSE06 single point (14 atoms, 25 k-points, spin-polarised): 50 s on 16 vCPUs (Intel Xeon).", "HSE06 DFPT permittivity and Born charges with their ground state (14 atoms, 25 k-points, spin-polarised): 14 min on 32 vCPUs (Intel Xeon).", "PBEsol+U single point (14 atoms, 54 k-points, spin-polarised): 12 s on 4 vCPUs (AMD EPYC).", "PBEsol+U single point (14 atoms, 180 k-points, spin-polarised): 5 s on 16 vCPUs (Intel Xeon).", "PBEsol+U single point with band energies, 3 runs (14 atoms, 180 k-points, spin-polarised): from 6 s (bands at 15 k-points) to 16 s (bands at 104 k-points) on 16 vCPUs (Intel Xeon), summing to 33 s.", "PBEsol+U DFPT permittivity and Born charges with their ground state (14 atoms, 25 k-points, spin-polarised): 44 s on 16 vCPUs (Intel Xeon).", "PBEsol+U DFPT permittivity and Born charges with their ground state (14 atoms, 80 k-points, further k-points of its own for the field's response, spin-polarised): 35 s on 16 vCPUs (Intel Xeon).", "Together these used 13 vCPU-hours."]}}